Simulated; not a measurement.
{"formula": "FeCo6Al5", "space_group": "Cmmm", "property": "surface energy and work function", "of": {"face": "(0 2 1)", "termination": "half a plane of Al, with Co at 0.33 Å, Al at 0.69 Å, Co at 1.04 Å, Al at 1.38 Å, Co at 1.72 Å and Fe at 2.05 Å beneath it as cut"}, "method": {"name": "r²SCAN on a slab", "program": "dft", "known_error": "In our r²SCAN tests on four faces of Fe and Ni, work functions were 0.25 to 1.0 eV too low, and Fe's mean surface energy matched measurement; other magnets' are untested."}, "notes": ["The slab was started in the crystal's magnetic order, and no other was tried at the face.", "The surface stress is rough: in our test on one face of a metal, it went from 0.8 to 1.9 N/m with the mesh and the thickness.", "The moments are sizes, for each element's outermost atoms, however deep those lie. Each is within a sphere whose radius is about 0.4 of its atom's shortest bond, so a change in that bond at the face changes the value by that alone.", "The cut leaves half of one plane on each side, and a face that ends in a whole plane can have very different values.", "The cut breaks 36.0 Co–Al (2.45 to 2.47 Å), 21.0 Co–Co (2.79 to 2.85 Å), 18.0 Al–Al (2.79 to 2.87 Å), 6.0 Fe–Co (2.44 Å) and 3.0 Fe–Al (2.79 Å) bonds per nm², for the two new faces together.", "The slab is bare and stoichiometric. A learned potential (PET-OMat) chose its cut and starting positions, from which r²SCAN relaxed it. A reconstruction may have been missed, and no other thickness was tried.", "The remaining notes are on the crystal's structure and ground state.", "r²SCAN puts the magnetic metals Cr, Fe and Co too low in energy beside many of their compounds, so one that has been made can seem unstable, most of all where that element is among its competing phases.", "r²SCAN can give a metal moments that are too large, or that the real one lacks, and can choose the wrong order."], "structure": {"cell": {"a": 4.038, "b": 12.132, "c": 5.589}, "sites": [["Fe", "2a", 0, 0, 0], ["Co", "4l", 0, 0.5, 0.2484], ["Co", "8n", 0, 0.1655, 0.2493], ["Al", "2d", 0, 0, 0.5], ["Al", "4i", 0, 0.3335, 0], ["Al", "4j", 0, 0.3322, 0.5]], "relaxed_in": "r²SCAN", "starting_structure": "a calculated one from the Alexandria database", "slab": {"atoms": 72, "thickness_A": 12.3, "surface_cell": {"a": 4.04, "b": 16.5, "gamma": 90.0}}}, "values": {"surface_energy_J_per_m2": 2.69, "work_function_eV": 4.35, "tensile_surface_stress_averaged_over_directions_N_per_m": 1.8, "outer_atoms_move_out_from_slab_middle_A": {"Al": -0.14}, "moment_within_spheres_of_topmost_atoms_μB": {"Co": {"least": 1.43, "greatest": 1.75}, "Fe": 2.96}, "their_moment_within_spheres_in_the_crystal_μB": {"Co": 0.75, "Fe": 3.03}}, "ground_state": {"method": "r²SCAN", "program": "dft", "energy_above_hull_meV_per_atom": 31, "magnetic_order": "antiferromagnetic"}, "notes_on_the_results": {"notes": ["Another cut of this face gives 2.7 J/m², as the mean of its two sides."]}, "run_times": {"this_property": ["The learned potential PET-OMat, first guess at the structure, which DFT may not use (24 atoms): 13 s on 4 vCPUs (AMD EPYC).", "The learned potential PET-OMat, screening and relaxations of candidate slabs, 4 runs: from 43 s (at most 96 atoms, 1 face) to 2.1 min (at most 96 atoms, 7 faces) on 16 vCPUs (AMD EPYC), summing to 5.0 min.", "r²SCAN relaxation in a fixed cell, 5 runs (spin-polarised, cell with vacuum): from 7.3 min (48 atoms, 36 k-points, 4 steps) to 56 min (72 atoms, 27 k-points, 7 steps) on 16 vCPUs, summing to 2.0 h.", "r²SCAN single point, 7 runs (spin-polarised): from 2.8 min (24 atoms, 1,176 k-points) to 16 min (48 atoms, 70 k-points, cell with vacuum) on 16 vCPUs, summing to 48 min.", "r²SCAN single point, 2 runs (72 atoms, 56 k-points, spin-polarised, cell with vacuum): 11 to 16 min each on 32 vCPUs (AMD EPYC).", "Together these used 61 vCPU-hours.", "These runs were for 5 cuts of its faces together."]}}